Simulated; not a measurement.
{"formula": "Ca3Pd7Ge4", "space_group": "C2/m", "property": "optical response and colour of a metal", "method": {"name": "r²SCAN", "program": "dft", "known_error": "In our tests on 21 metals, its reflectance near 633 nm missed the measured one by 4 percentage points in the median, but by 19 to 28 in copper, TiN and AuAl₂, and in an earlier test by 38 in VN."}, "notes": ["The spectrum is that of independent particles, without local fields or spin–orbit coupling. The free electrons' damping isn't calculated, but taken as 0.1 eV. The transitions between bands are smeared by 0.1 eV, and their lifetimes, which would smooth peaks and dips, are left out.", "A reflectance is a flat surface's at normal incidence, and the colour is that of its mirror reflection in daylight. They and ε are means over polarisations. The film is free-standing and has that mean ε, and the sunlight is AM1.5G. The sphere is far smaller than the wavelength, and a value for a range is a mean over photon energy.", "The lowest plasmon is taken as the first energy at which ε₁ rises through zero with an ε₂ under 2, or under 5 if that zero is sharp. The strongest peak of energy loss can lie far higher. Over 8 eV ε₁ often grazes zero, so the plasmon can be many eV wide, and another zero could have counted. Its energy hasn't been tested against measurement."], "structure": {"cell": {"a": 15.736, "b": 4.103, "c": 9.519, "beta": 125.29}, "sites": [["Ca", "2a", 0, 0, 0], ["Ca", "4i", 0.3302, 0, 0.3354], ["Pd", "2c", 0, 0, 0.5], ["Pd", "4i", 0.1683, 0, 0.4228], ["Pd", "4i", 0.3054, 0, 0.9628], ["Pd", "4i", 0.4924, 0, 0.7228], ["Ge", "4i", 0.1116, 0, 0.8309], ["Ge", "4i", 0.3348, 0, 0.728]], "relaxed_in": "r²SCAN", "starting_structure": "a calculated one from the Alexandria database"}, "values": {"unscreened_plasma_energy_of_free_electrons_eV": 3.14, "least_unscreened_plasma_energy_over_polarisations_eV": 2.78, "polarisation_of_plasmon_and_onset": "in the direction in which the crystal conducts best", "lowest_plasmon_eV": 13.18, "interband_onset_eV": null, "reflectance_percent": {"450 nm": 50, "550 nm": 54, "633 nm": 57, "650 nm": 58}, "permittivity_at_633_nm": {"ε1": -4.7, "ε2": 16}, "interband_ε2": {"0.5 eV": 89, "0.75 eV": 54, "1 eV": 35, "1.25 eV": 28, "1.5 eV": 23, "2 eV": 15, "3 eV": 9.4, "5 eV": 5.1}, "plasmonic_quality_−ε1/ε2_at_633_nm": 0.3, "colour_CIELAB": {"L*": 79, "a*": -1, "b*": 5, "C*": 5}, "sunlight_absorbed_by_an_opaque_piece_percent": 40, "daylight_through_a_10_nm_film_percent": 30, "width_of_hyperbolic_range_eV": 0.0, "absorption_of_a_small_sphere_in_water_um2_per_um3": {"400 to 700 nm": 22, "700 to 1350 nm": 5.6}, "mean_interband_ε2_from_800_to_2500_nm": 42}, "ground_state": {"method": "r²SCAN", "program": "dft", "energy_above_hull_meV_per_atom": 21, "magnetic_order": "none"}, "notes_on_the_results": {"notes": ["The free electrons' plasma energy is 3.14 eV (3.6 along b, 2.9 nearly perpendicular to the bc plane and 2.8 at 9° from c). The plasmon is given for light polarised in the direction in which the crystal conducts best. That polarisation's ε₁ first rises through zero at 5.53 eV, but with an ε₂ of 4.3 that is too damped to count as a plasmon. With such a loss a zero counts only if its width is under a fifth of its energy, and this one's width is 5.40 eV. The lowest zero that is sharp, or has little loss, is the plasmon at 13.18 eV.", "For light polarised in the direction in which the crystal conducts best, the ε₂ of the transitions between bands is already over 1 at 0.3 eV, the lowest energy that is looked at, so no onset is given. A clear window, in which it stays under 1 just above the plasmon, is looked for only where the plasmon lies under 5 eV.", "At 633 nm, depending on the polarisation, the reflectance runs from 55 to 61%, a contrast of 6 points.", "The absorption of a small sphere of it in water has no strong, clear peak between 0.5 and 5 eV, but rises to 79 μm² per μm³ by 5 eV. The sphere's plasmon needs ε₁ near −3.5 and a small ε₂.", "From 3.91 eV to 4.89 eV, ε₁ is negative for one polarisation and positive for another, and that is the widest of several such stretches. But to count as hyperbolic it has to be larger in size than ε₂ in both, and no such range is 0.05 eV wide. Within that stretch it comes nearest at 4.32 eV, where ε is −1.2 + 5.6i along b and 0.73 + 5.9i at 9° from c."]}, "run_times": {"this_property": ["r²SCAN single point with independent-particle optics (14 atoms, 288 k-points, 231 bands, k·p interpolation between the k-points): 1.7 min on 16 vCPUs (AMD EPYC)."]}}